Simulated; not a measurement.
{"formula": "CaAg4F7", "space_group": "P-1", "property": "orbital make-up of the electronic states", "method": {"name": "r²SCAN, with Löwdin's projections of the states", "program": "our DFT code", "known_error": "In our tests on 61 crystals, our DFT code and VASP agreed within 0.05 eV on a centre and 1 point on a share nine times in ten, but another choice of orbitals often changes a share by 10 to 60% of itself, and typically moves a centre by 0.1 eV, or by 0.3 for an early metal's d and 0.7 for a metal's p."}, "notes": ["Our DFT code projects the states on free atoms' orbitals, made orthogonal by Löwdin's method, and our own script averages over energy, so counts and shares are approximate.", "A shell's centre is the mean energy of the middle 80% of its filled states, over all its element's atoms, and its marks are the means around their 10% and 90% points. Its count includes its share of the bonds, so a formally empty shell has one too.", "What a shell has below the lowest energy that is counted, as in the 2s bands of N, O and F, is left out, so its count can be short.", "Energies are from the Fermi level, and states are counted down to −12 eV. A shell may have gaps between its marks, so its centre is a mean and needn't be a level. Weight in a distant band can pull a mark far out, and the centre too.", "Densities of states are of both spins, and are converged to about 5%, except beside narrow peaks and in dips. Those at the Fermi level are averaged over about 0.1 eV, so beside a steep edge they take in its tail.", "The rest of the states lies in shells that aren't named, such as most elements' outer s, or in no orbital, as between the atoms. Most metals' empty p shells aren't projected on, so their neighbours' counts and shares take in part of that weight.", "The empty d shell of Ca is projected on for the shares, and not for the counts.", "The d shell of Ca is wide enough to take in part of the neighbours' states, so its weight at the Fermi level can be too high.", "The remaining notes are on the crystal's structure and ground state.", "Without a U, r²SCAN can turn an insulating oxide or halide with moments into a metal.", "r²SCAN can give a metal moments that are too large, or that the real one lacks, and can choose the wrong order."], "caution": "The crystal's structure or ground state is in some doubt; see the notes after the results.", "structure": {"cell": {"a": 4.37, "b": 6.077, "c": 7.272, "alpha": 76.88, "beta": 88.74, "gamma": 80.48}, "sites": [["Ag", "2i", 0.1136, 0.7252, 0.4722], ["Ag", "2i", 0.428, 0.3357, 0.164], ["Ca", "1a", 0, 0, 0], ["F", "1d", 0.5, 0, 0], ["F", "2i", 0.0603, 0.846, 0.7455], ["F", "2i", 0.0905, 0.6468, 0.1843], ["F", "2i", 0.3873, 0.2791, 0.516]], "relaxed_in": "r²SCAN", "starting_structure": "a calculated one from the Alexandria database"}, "values": {"filled_shells": {"Ag 4d": {"electrons_per_atom": 9.8, "centre_eV": -1.9, "lower_mark_eV": -4.3, "upper_mark_eV": -0.8}, "F 2p": {"electrons_per_atom": 5.7, "centre_eV": -3.81, "lower_mark_eV": -5.0, "upper_mark_eV": -1.5}}, "states_at_the_fermi_level_per_eV_per_atom": 0.087, "mean_states_per_eV_per_atom_in_ranges_from_the_fermi_level": {"−1.5 to 0 eV": 1.07, "−0.3 to 0 eV": 0.2, "0 to 0.3 eV": 0.098, "0 to 1.5 eV": 0.056}, "shares_at_the_fermi_level_percent": {"Ag 4d": 65, "F 2p": 32, "the rest": 3}, "states_at_the_fermi_level_per_eV_per_atom_of_its_element": {"Ag 4d": 0.17, "Ca 3d": 0.003, "F 2p": 0.047}}, "ground_state": {"method": "r²SCAN", "program": "our DFT code", "energy_above_hull_meV_per_atom": 88, "magnetic_order": "antiferromagnetic", "kind_of_order_is_decided_in_this_method": false}, "repeats": [{"of": "the analysis of the shells", "report": ["Our own script projected VASP's r²SCAN states of our DFT code's structure on free atoms' orbitals, made orthogonal by Löwdin's method, so counts and shares are approximate.", "Filled states per atom, of the shells that this analysis covers, with their centre, and in brackets their mean energies around the 10% and the 90% mark: Ag 4d, 9.8 electrons at −1.90 eV (−4.26 to −0.81); F 2p, 5.7 electrons at −3.81 eV (−5.02 to −1.53).", "Energies are from the Fermi level, and states are counted down to −12 eV. A shell may have gaps between its marks, and a little weight in a distant band can pull either one far out."]}, {"of": "the analysis of the Fermi level", "report": ["Our own script projected VASP's r²SCAN states of our DFT code's structure on free atoms' orbitals, made orthogonal by Löwdin's method, so counts and shares are approximate.", "States at the Fermi level, per eV and per atom of each element: Ag 4d 0.178, Ca 3d 0.004 and F 2p 0.048. So the states there are 66% Ag 4d, 31% F 2p and 3% in other orbitals.", "All the states, of both spins, per eV and atom: 0.090 at the Fermi level. Below it they average 0.196 over 0.3 eV and 1.069 over 1.5 eV, and above it 0.097 and 0.056.", "Within 1.5 eV of the Fermi level, and averaged over about 0.1 eV, that density is highest (2.27) at −1.40 eV, and stays above half of that from −2.38 to −0.83 eV, which reaches beyond those 1.5 eV. Unaveraged, it is under 0.002, as in a gap or a very light band, from about +0.60 to +1.60 eV."]}], "notes_on_the_results": {"notes": ["Within 1.5 eV of the Fermi level the density of states, per eV and atom and averaged over about 0.1 eV, is highest (2.27) at −1.40 eV. It stays above half of that from −2.38 to −0.83 eV, which reaches beyond those 1.5 eV. Unaveraged, it is under 0.002, as in a gap or a very light band, from about +0.61 to +1.61 eV.", "The remaining notes are on the crystal's structure and ground state.", "The magnetic order is undecided, since the lowest states are too close to rank with confidence.", "The ground state's Fermi level lies about 0.6 eV below a gap of about 1.0 eV, with 1 hole between them for every 12 atoms."]}, "run_times": {"this_property": ["Our DFT code, r²SCAN single point with density of states, 2 runs (12 atoms, 240 k-points, 1,650-point k-mesh for the density of states, spin-polarised): 2.6 to 3.4 min each on 16 vCPUs (AMD EPYC).", "Of these, the runs added for the analysis of the shells (methods run: r²SCAN) used 55 vCPU-minutes.", "Of these, the runs added for the analysis of the Fermi level (methods run: r²SCAN) used 42 vCPU-minutes.", "A calculation may also rest on runs that weren't added for it."]}}